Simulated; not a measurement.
{"formula": "ZnRh2Se4", "space_group": "Fd-3m", "property": "point defect", "of": {"defect": "Zn vacancy"}, "method": {"name": "r²SCAN supercell at one k-point, searched from several starting structures in PBEsol, corrected for its size, and set against HSE06's band edges", "program": "VASP 6.6.1, with our DFT code for the band edges and the permittivity, and pydefect 0.10.1 for the correction"}, "notes": ["At a charge of 0 or above, the vacancy's holes can bond the anions around it in many ways. So further starting structures brought those anions together, or moved one towards the empty site. The most promising new structures, if any, were also relaxed in r²SCAN, and count where it finds them clearly lower. A still lower one isn't ruled out. This method has missed carriers that trap themselves on low-spin Co in its oxides, so it may miss one on Rh here, and a level near a band edge may in truth be deeper."], "caution": "Some of these results are doubtful; see the notes after them.", "values": {"host_band_gap_eV": 1.33, "stable_charges": [1, 0, -1, -2], "further_charges_may_be_stable": true, "transition_levels": [{"charges": "+1/0", "above_valence_band_eV": null, "below_conduction_band_eV": null}, {"charges": "0/-1", "above_valence_band_eV": null, "below_conduction_band_eV": null}, {"charges": "-1/-2", "above_valence_band_eV": 0.82, "below_conduction_band_eV": 0.51}], "formation_energy_with_fermi_level_at_valence_band_top_eV": {"+1": null, "0": null, "-1": 1.45, "-2": 2.27}, "formation_energy_with_fermi_level_in_mid_gap_eV": 0.78, "growth_for_these_energies": {"favours_the_defect": "most", "chemical_potentials_from_elements_at_0_K_eV": {"Zn": -1.16}, "in_equilibrium_with": ["solid Rh₂Se₃ from the Materials Project", "solid ZnSe from the Materials Project", "solid RhSe₂ from the Materials Project"]}, "opposite_growth": {"chemical_potentials_from_elements_at_0_K_eV": {"Zn": -0.94}, "in_equilibrium_with": ["solid Rh₂Se₃ from the Materials Project", "solid ZnSe from the Materials Project", "solid Rh₃Se₄ (structure by analogy)"], "adds_to_formation_energy_eV": 0.22}, "unpaired_electrons": {"+1": 1, "0": 2, "-1": 1, "-2": 0}}, "structure": {"origin_choice": 2, "cell": {"a": 10.454}, "sites": [["Zn", "8a", 0.125, 0.125, 0.125], ["Rh", "16d", 0.5, 0.5, 0.5], ["Se", "32e", 0.2623, 0.2623, 0.2623]], "relaxed_in": "r²SCAN", "starting_structure": "a calculated one, made by putting other elements into a structure from the Materials Project or the Crystallography Open Database and relaxing it with the learned potential PET-OMat"}, "ground_state": {"method": "r²SCAN", "program": "our DFT code", "energy_above_hull_meV_per_atom": 5, "magnetic_order": "none"}, "notes_on_the_results": {"notes": ["Charges from +2 to −2 were calculated, in a supercell of 56 atoms whose images lie 10.5 Å apart. There, at one mean-value k-point, away from Γ, VASP relaxed 23 defect structures with PBEsol, and then, with r²SCAN, the best at each charge that the defect held. A relaxation stops, often at its first step in the second functional, once it is predicted to gain under 4 meV more in the first or 8 meV in the second, and that gain is counted. One that runs out of steps may have up to 50 meV left. The size correction (after Kumagai and Oba) uses a static permittivity of 15.4.", "Aligned by the mean electrostatic potential, HSE06's valence-band top lies 0.40 eV below r²SCAN's, and its conduction-band bottom 0.28 eV above r²SCAN's, whose gap is 0.65 eV with the supercell's settings. Unless it is said below, a deep level stays put while those edges move, so its depth changes by that edge's shift.", "It isn't clear whether one of its orbitals shifts with a band edge from r²SCAN to HSE06, which leaves its acceptor level (between 0.24 and 0.59 eV above the valence-band top) unsettled.", "At a charge of −2, its 4 nearest Se (at first 2.49 Å away) move by under 0.05 Å on average. At a charge of −1, with one unpaired electron and 45% of the atoms' spin on five Se and three Rh, its 4 nearest Se (at first 2.49 Å away) move by under 0.05 Å on average. At a charge of 0, with two unpaired electrons, its 4 nearest Se (at first 2.49 Å away) move by under 0.05 Å on average. At a charge of +1, with one unpaired electron and 37% of the atoms' spin on five Se and one Rh, its 4 nearest Se (at first 2.49 Å away) move by under 0.05 Å on average.", "These energies put the crystal 5 meV per atom above its competing phases of other formulas, which is within the functional's error, so it is taken as level with them, which narrows the chemical potentials' range or fixes them.", "At a charge of 0 the defect can capture an electron from the conduction-band bottom, which frees 0.74 eV. Its luminescence isn't settled, since its level (0/−1) turns on whether one of its orbitals moves with a band edge, which is in doubt, so these numbers are only for information. The atoms then move, by 1.0 amu^½ Å in mass-weighted distance, and give 0.04 eV to phonons, so the emission peaks at 0.70 eV. They relax too little within the cell for the phonons' energy to be told from noise, but by a classical estimate the band is 0.11 eV wide at half its height at 300 K. As it came, that energy is 20 meV, for a Huang–Rhys factor of 2.0, which is only for information. The two states' parabolas cross 3.1 eV up, which is the classical barrier to capture without light. Any error in HSE06's gap passes into these energies.", "These numbers aren't settled, and are only for information. With the Fermi level at the valence-band top, the formation energy came out at 1.13 eV at a charge of +2, 0.56 eV at +1 and 0.86 eV at 0. Counted from the valence-band top, the runs put the level (+1/0) at 0.30 eV and the level (0/−1) at 0.59 eV.", "With the Fermi level less than 0.20 eV below the conduction-band bottom its energy is below zero, so it would form until it had pushed the Fermi level back.", "The depth of the level (−1/−2) is nearly all the valence-band top's move to HSE06's and the size correction, so it may in truth be shallow. Each charge's spin was chosen at a k-point that splits degenerate levels, and in PBEsol unless another came close there, so a higher one may be the true one.", "The remaining notes are on the crystal's structure and ground state.", "At its size, the gap in r²SCAN is typically 20 to 40% too narrow, by our tests, and can be under half the real one."], "on_the_method": {"known_error": "This sort of defect wasn't checked systematically, but donors' levels deeper than 0.1 eV were 0.4 eV from measured ones on average, and anion vacancies' 0.6 eV; formation energies were 0.5 eV off for Schottky and Frenkel pairs, nearly all in halides, and a like calculation of neutral oxygen vacancies was 0.8 eV off."}}, "run_times": {"this_property": ["Our DFT code, r²SCAN single point (14 atoms, 3×3×3 k-mesh): 6 s on 4 vCPUs (AMD EPYC).", "Our DFT code, HSE06 single point with band energies (14 atoms, 4×4×4 k-mesh, bands at 3 k-points): 89 s on 16 vCPUs (AMD EPYC).", "Our DFT code, r²SCAN single point with band energies (14 atoms, 4×4×4 k-mesh, bands at 4 k-points): 9 s on 4 vCPUs (Intel Xeon).", "Our DFT code, r²SCAN DFPT Γ-point phonons, permittivity and Born charges with their ground state (14 atoms, 5×5×5 k-mesh, further k-points of its own for the field's response): 72 s on 16 vCPUs (AMD EPYC).", "pydefect, finite-size charge corrections, 22 runs: 2 to 3 s each on 4 vCPUs (AMD EPYC), summing to 46 s.", "Its runs, timed or not, include those on the perfect crystal, and any on an element, but not those behind its hull of competing phases."]}}